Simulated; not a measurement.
{"formula": "Ag5Cr2F12", "space_group": "C2/m", "property": "refractive index and optical absorption", "method": {"name": "r²SCAN+U by independent particles, moved to HSE06's gap, without excitons, local fields, phonons or spin–orbit coupling", "program": "dft", "known_error": "We have no test on magnets, and in our tests on 54 other crystals with direct gaps over 1.2 eV, it missed the refractive index measured below the gap by 3% on average."}, "notes": ["The onsets share the error of HSE06's gap. In our tests on 44 magnetic insulators of 3d metals, HSE06 missed the measured gap, mostly an edge of absorption, by 0.7 eV on average, and was usually too wide.", "The remaining notes are on the crystal's structure and ground state.", "r²SCAN+U can choose the wrong magnetic order, or give one to a crystal that really has none."], "caution": "Some of these results are doubtful; see the notes after them.", "structure": {"cell": {"a": 12.905, "b": 6.003, "c": 7.413, "beta": 108.7}, "sites": [["Ag", "2a", 0, 0, 0], ["Ag", "4i", 0.3014, 0, 0.6885], ["Ag", "4i", 0.2879, 0, 0.1035], ["Cr", "4h", 0, 0.2507, 0.5], ["F", "4i", -0.005, 0, 0.3326], ["F", "4i", 0.5047, 0, 0.6722], ["F", "8j", 0.131, 0.2361, 0.0569], ["F", "8j", 0.153, 0.2606, 0.5739]], "relaxed_in": "r²SCAN+U (U = 1 eV on Cr)", "starting_structure": "a calculated one from the Alexandria database"}, "values": {"refractive_index_at_long_wavelengths": 1.89, "electronic_permittivity": 3.61, "refractive_index_at_589_nm": 1.81, "refractive_index_at_589_nm_by_polarisation": {"at 5° from b": 0.61, "nearly perpendicular to the ab plane": 2.17, "at 5° from a": 2.65}, "birefringence_at_long_wavelengths": 0.319, "birefringence_at_589_nm": 2.039, "abbe_number": null, "onset_of_direct_absorption_at_1_per_μm_eV": 1.98, "onset_above_band_gap_eV": 0.05, "onset_of_direct_absorption_at_10_per_μm_eV": 1.98, "direct_absorption_at_589_nm_per_μm": 13, "efficiency_of_an_ideal_solar_cell_0.5_μm_thick_by_direct_absorption_percent": 22.1}, "ground_state": {"method": "r²SCAN+U", "program": "dft", "energy_above_hull_meV_per_atom": 51, "magnetic_order": "antiferromagnetic"}, "notes_on_the_results": {"notes": ["Every transition is moved up by 1.28 eV, which makes the least direct gap 1.98 eV, as in HSE06. The band gap in HSE06 is 1.93 eV, and without phonons nothing is absorbed between the two.", "The transition across r²SCAN+U's least direct gap is weak: its Kane energy 2|p|²/m is 0.05 eV, as a mean over polarisations. No transition at that point up to 3.0 eV higher has a mean Kane energy of 1 eV. But absorption is strong just above that gap, so the transition across the least direct gap doesn't describe the edge.", "Some polarisation reaches 1 per μm at 1.98 eV, and at 2.12 eV all of them do, a spread of 0.14 eV. The first polarisation lies at 3° from b and the last at 38° from a, 84° apart.", "Up to 9 eV, the mean ε₂, smoothed, has peaks of 4.3 at 2.3 eV, 1.0 at 5.5 eV and 1.1 at 6.1 eV.", "Light of 589 nm lies above the direct gap, so the index there is the real part of a complex one, which we haven't tested and which can change fast with the wavelength. The mean index doesn't rise from 656 nm to 486, where it is 2.46 and 1.61, so it has no Abbe number.", "The mean indices, the absorption, its onsets and the efficiency are from n and k averaged over the three principal polarisations, whose permittivities are the eigenvalues of the complex tensor. The electronic permittivity is the mean of those eigenvalues in the static limit, and so needn't be the mean index squared. At 589 nm the three polarisations have indices of 0.62, 2.17 and 2.65, and coefficients 4πk/λ of 34, 2.1 and 1.9 per μm. The onsets that are given for single polarisations are for linear ones, which needn't be these. Where the polarisations differ much, a real film or powder can be far from their mean, depending on its grains' size and orientation. Strong transitions at lower photon energies push at least one polarisation's ε₁ near or below zero there. Local fields and those transitions' lifetimes would move and weaken that resonance, so the values at this wavelength are only rough.", "Sunlight (AM1.5G) offers 16.2 mA/cm² above the band gap of 1.93 eV, of which a film 500 nm thick on a mirror, with no reflection at its front, absorbs 14.8 by direct transitions. With only the radiative loss of a perfect absorber with that gap, a film's efficiency would be 22.1%. That is as uncertain as the absorption near the edge.", "The shift exceeds the gap that it corrects, so the strength of the absorption near the edge is uncertain. Where that absorption is strong, the index is uncertain too, even at long wavelengths. In a magnet one shift for all transitions is crude, and those within an ion's own shell, which colour many such crystals, are missing.", "The remaining notes are on the crystal's structure and ground state.", "The crystal has moments on Ag, which has no U, and in our tests on such compounds the gap in r²SCAN+U was typically a third of HSE06's."]}, "run_times": {"this_property": ["HSE06 single point with band energies (38 atoms, 18 k-points, bands at 11 k-points, spin-polarised): 2.5 min on 32 vCPUs (AMD EPYC).", "r²SCAN+U single point with independent-particle optics, 2 runs (38 atoms, 90 k-points, spin-polarised): 3.5 min (1 k-point for the optics, 69 empty bands) and 99 min (135 empty bands) on 16 vCPUs (AMD EPYC).", "Together these used 29 vCPU-hours."]}}